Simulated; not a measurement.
{"formula": "SiC", "space_group": "P6_3mc", "property": "a dopant's or impurity's charge states, levels and formation energy", "of": {"defect": "Al on C's site", "site": ["C", "2b", "1/3", "2/3", 0.4381]}, "series": ["Guests on C's site in SiC (P6_3mc)", "Al on C's site in different crystals"], "results": {"r²SCAN": {"method": {"name": "r²SCAN supercell at one k-point, searched from several starting structures in PBEsol, corrected for its size, and set against HSE06's band edges, with the energies of the states that are stable or nearly so from a larger supercell of 184 atoms", "program": "VASP 6.6.1 for the supercells and the alignment of the band edges, and our DFT code for the host's permittivities, gap in HSE06 and competing phases, with our own scripts for the search, the relaxations and the size correction", "known_error": "As it's run here, 23 levels of single acceptors were 0.20 eV from measured ones on average, or 48% of their mean depth, and mostly too deep. It gave no value for 1 more, which may be the harder ones. The tests of the method as it's run here weren't blind: the calculation, and our rules for which values count, were refined after results on those cases had been seen, though nothing was fitted to them. With earlier builds and no larger supercell, a blind test missed our pass mark on 15 acceptors, whose depths were 0.20 eV from measured ones on average (75% of the mean depth), and mostly too large. Formation energies were checked only for 8 interstitial 3d metals in Si, and were 0.43 eV (16%) from measured ones on average, and mostly too low.", "formation_energies": "They are VASP's, all lowered by 0.02 eV, which is our DFT code's difference from it on single points at a charge of +1, each with its own elements. That is because VASP's PAW files here are lighter."}, "values": {"host_band_gap_in_HSE06_eV": 3.14, "stable_charges": null, "transition_levels": [{"charges": "+5/+4", "above_valence_band_eV": 0.11, "below_conduction_band_eV": 3.03}, {"charges": "+4/+3", "above_valence_band_eV": 0.43, "below_conduction_band_eV": 2.71}, {"charges": "+3/+2", "above_valence_band_eV": 0.68, "below_conduction_band_eV": 2.46}, {"charges": "+2/+1", "above_valence_band_eV": 0.88, "below_conduction_band_eV": 2.26}, {"charges": "+1/0", "above_valence_band_eV": null, "below_conduction_band_eV": null}, {"charges": "0/-1", "above_valence_band_eV": null, "below_conduction_band_eV": null}], "formation_energy_with_fermi_level_at_valence_band_top_eV": {"+5": 3.74, "+4": 3.85, "+3": 4.28, "+2": 4.96, "+1": 5.83, "0": null, "-1": 9.33}, "formation_energy_with_fermi_level_in_mid_gap_eV": null, "growth_for_these_energies": {"favours_the_defect": "most", "chemical_potentials_from_elements_at_0_K_eV": {"Al": 0.0, "C": -0.59}, "in_equilibrium_with": ["elemental Al", "elemental Si"]}, "unpaired_electrons": {"+5": 0, "+4": 1, "+3": 2, "+2": null, "+1": 2, "-1": 0}}, "bader_charges": {"method": "Bader's partition of r²SCAN's density in our DFT code, on VASP's structures and spins, in units of e. They are usually much smaller than formal charges.", "by_the_cell's_charge": {"+5": {"guest": 2.04, "atom_that_it_replaces": -2.89, "nearest_neighbours": [{"element": "Si", "count": 3, "mean_charge": 2.47, "in_the_perfect_crystal": 2.9}, {"element": "C", "count": 3, "mean_charge": -3.04, "in_the_perfect_crystal": -2.89}]}, "+4": {"guest": 2.18, "atom_that_it_replaces": -2.89, "nearest_neighbours": [{"element": "Si", "count": 3, "mean_charge": 2.15, "in_the_perfect_crystal": 2.9}, {"element": "C", "count": 3, "mean_charge": -2.96, "in_the_perfect_crystal": -2.89}]}, "+3": {"guest": 2.26, "atom_that_it_replaces": -2.89, "nearest_neighbours": [{"element": "Si", "count": 3, "mean_charge": 1.91, "in_the_perfect_crystal": 2.9}, {"element": "C", "count": 3, "mean_charge": -2.91, "in_the_perfect_crystal": -2.89}]}, "+2": {"guest": 1.85, "atom_that_it_replaces": -2.89, "nearest_neighbours": [{"element": "Si", "count": 4, "mean_charge": 1.89, "in_the_perfect_crystal": 2.89}]}, "+1": {"guest": 1.92, "atom_that_it_replaces": -2.89, "nearest_neighbours": [{"element": "Si", "count": 4, "mean_charge": 1.76, "in_the_perfect_crystal": 2.89}]}, "−1": {"guest": 2.05, "atom_that_it_replaces": -2.89, "nearest_neighbours": [{"element": "Si", "count": 4, "mean_charge": 1.49, "in_the_perfect_crystal": 2.89}]}}}, "second_code": {"method": "Our DFT code repeated the stable states in r²SCAN as single points on VASP's structures and spins, with its own PAW files and its own energies of the elements. It then searched each for a lower electronic state, with the spin free and the atoms held. The structures, the band edges, any change in a larger supercell and any hydrogen-like estimate are taken from the first calculation, so those aren't checked.", "levels_above_valence_band": {"(+5/+4)": {"VASP_eV": 0.11, "dft_eV": 0.15, "difference_as_percent_of_the_gap": 1.3}, "(+4/+3)": {"VASP_eV": 0.43, "dft_eV": 0.46, "difference_as_percent_of_the_gap": 0.9}, "(+3/+2)": {"VASP_eV": 0.68, "dft_eV": 0.7, "difference_as_percent_of_the_gap": 0.6}, "(+2/+1)": {"VASP_eV": 0.88, "dft_eV": 0.88, "difference_as_percent_of_the_gap": 0.1}}, "search_by_charge": {"+5": "It found no state more than 0.05 eV lower.", "+4": "It found no state more than 0.05 eV lower.", "+3": "It found no state more than 0.05 eV lower.", "+2": "It found no state more than 0.05 eV lower.", "+1": "It found no state more than 0.05 eV lower.", "−1": "It found no state more than 0.05 eV lower."}}, "g0w0": {"method": "Our DFT code ran G₀W₀ from r²SCAN, without spin–orbit coupling, on the host's own cell, with a k-mesh of 6×6×2, and on the defect's closed shells, with the supercell's 96 sites and one k-point. A closed shell's quasiparticle gives the level with the atoms held, and our own code corrects that for the cell's size, taking its charge as a point. VASP's energy of the relaxation that follows is added where an electron leaves, and subtracted where one arrives. A level that takes several electrons at once is the mean of its steps. These levels weren't converged in the cell's size or checked against measurements, and a d or f level can depend strongly on the functional from which G₀W₀ starts.", "host's_gap_eV": 3.47, "levels": {"(+5/+4)": {"r²SCAN's_level_as_percent_of_HSE06's_gap": 4, "G₀W₀'s_level_above_its_valence_band_eV": 0.12, "as_percent_of_its_gap": 4, "steps": [{"from_charge": 5, "to_charge": 4, "G₀W₀'s_level_with_the_atoms_held_eV": 0.33, "r²SCAN's_relaxation_energy_eV": 0.35, "change_in_a_larger_supercell_eV": 0.14}]}}}}, "HSE06": {"method": {"name": "HSE06 supercell at one k-point, with the atoms relaxed from where r²SCAN left them after a search in PBEsol, and corrected for its size, with r²SCAN's changes of energy in a larger supercell of 184 atoms", "program": "Our DFT code, after the semilocal runs in VASP 6.6.1, with our own scripts for the search, the relaxations and the size correction", "known_error": "As it's run here, 22 levels of single acceptors were 0.12 eV from measured ones on average, or 29% of their mean depth. It gave no value for 2 more, which may be the harder ones. The tests of the method as it's run here weren't blind: the calculation, and our rules for which values count, were refined after results on those cases had been seen, though nothing was fitted to them."}, "values": {"host_band_gap_eV": 3.14, "stable_charges": null, "transition_levels": [{"charges": "+5/+4", "above_valence_band_eV": null, "below_conduction_band_eV": null}, {"charges": "+4/+3", "above_valence_band_eV": null, "below_conduction_band_eV": null}, {"charges": "+3/+2", "above_valence_band_eV": null, "below_conduction_band_eV": null}, {"charges": "+2/+1", "above_valence_band_eV": null, "below_conduction_band_eV": null}, {"charges": "+1/-1", "above_valence_band_eV": null, "below_conduction_band_eV": null}]}}, "DD-RSH-CAM": {"method": {"name": "DD-RSH-CAM supercell at one k-point, with the atoms relaxed from where r²SCAN left them after a search in PBEsol, and corrected for its size, with r²SCAN's changes of energy in a larger supercell of 184 atoms", "program": "Our DFT code, after the semilocal runs in VASP 6.6.1, with our own scripts for the search, the relaxations and the size correction", "known_error": "As it's run here, 20 levels of single acceptors were 0.53 eV from measured ones on average, or 122% of their mean depth, and mostly too deep. We count that as a miss. It gave no value for 4 more, which may be the harder ones. The tests of the method as it's run here weren't blind: the calculation, and our rules for which values count, were refined after results on those cases had been seen, though nothing was fitted to them."}, "values": {"host_band_gap_eV": 3.34, "stable_charges": null, "transition_levels": [{"charges": "+5/+4", "above_valence_band_eV": 0.23, "below_conduction_band_eV": 3.11}, {"charges": "+4/+3", "above_valence_band_eV": 0.5, "below_conduction_band_eV": 2.84}, {"charges": "+3/+2", "above_valence_band_eV": 0.74, "below_conduction_band_eV": 2.59}, {"charges": "+2/+1", "above_valence_band_eV": 0.89, "below_conduction_band_eV": 2.44}, {"charges": "+1/-1", "above_valence_band_eV": null, "below_conduction_band_eV": null}]}}}, "agreement": "This defect has no settled list of stable charges in r²SCAN, HSE06 or DD-RSH-CAM, so the functionals aren't compared on those, or on whether it has donor or acceptor levels. Of the levels that can be compared, (+5/+4) differs most: r²SCAN and DD-RSH-CAM put it 4% and 7% of the way up their gaps, and differ by 3% of the gap. Levels that aren't settled in r²SCAN, HSE06 and DD-RSH-CAM are left out of this comparison, and may differ more. These results aren't independent: the hybrids start from r²SCAN's structures and spins, or from each other's, and try no other charge, and r²SCAN takes HSE06's band edges.", "explaining_quantities": {"about": "These are for the first supercell, and the charges that came out stable, except those whose energy is only an estimate. Each functional relaxes from the last one's structure, and stops once it's predicted to gain under 8 meV more (16 in r²SCAN, after its first step), so distances may be a few hundredths of an Å off its own minimum, or still the last one's. One k-point can split bonds that should be equal, by as much as 6% for a soft centre in a narrow gap, and so a splitting of that size doesn't show a real distortion. A guest's move off its site may be false too. Orbitals are Kohn–Sham ones at the supercell's one k-point, which misses the band edges, and count from that functional's own valence-band top with no correction for the cell's charge, so they aren't transition levels. The nearest atoms needn't all be bonded.", "host_band_edges_on_r²SCAN's_structure_with_the_mean_potentials_aligned": {"r²SCAN": {"valence_band_top_eV": 0.0, "conduction_band_bottom_eV": 2.61}, "HSE06": {"valence_band_top_eV": -0.48, "conduction_band_bottom_eV": 2.66}}, "host_static_permittivity_in_r²SCAN_principal_values": [9.8, 9.8, 10.4], "r²SCAN": {"moments_and_shares": "within VASP's atomic spheres", "nearest_atoms_of_the_replaced_atom_Å": {"Si": [1.88, 1.88, 1.88, 1.89]}, "by_charge": {"+5": {"is_settled": false, "nearest_atoms_Å": {"C": [1.98, 1.98, 1.98], "Si": [2.37, 2.37, 2.38]}, "guest_off_its_site_Å": 1.59, "largest_move_of_a_host_atom_Å": 0.39, "the_cell's_moment_μB": 0, "highest_filled_orbital": {"eV": -0.4, "percent_on_the_guest": 0}, "lowest_empty_orbital": {"eV": 1.17, "percent_on_the_guest": 4}}, "+4": {"is_settled": false, "nearest_atoms_Å": {"C": [2.01, 2.01, 2.02], "Si": [2.28, 2.32, 2.33]}, "guest_off_its_site_Å": 1.53, "largest_move_of_a_host_atom_Å": 0.34, "the_cell's_moment_μB": 1, "moment_on_the_guest_μB": 0.02, "highest_filled_orbital": {"eV": 0.63, "percent_on_the_guest": 5}, "lowest_empty_orbital": {"eV": 1.29, "percent_on_the_guest": 5}}, "+3": {"is_settled": false, "nearest_atoms_Å": {"C": [2.06, 2.06, 2.06], "Si": [2.26, 2.26, 2.26, 2.57]}, "guest_off_its_site_Å": 1.44, "largest_move_of_a_host_atom_Å": 0.31, "the_cell's_moment_μB": 2, "moment_on_the_guest_μB": 0.07, "highest_filled_orbital": {"eV": 0.78, "percent_on_the_guest": 6}, "lowest_empty_orbital": {"eV": 1.68, "percent_on_the_guest": 6}}, "+2": {"is_settled": false, "nearest_atoms_Å": {"Si": [2.25, 2.26, 2.26, 2.27]}, "guest_off_its_site_Å": 0.01, "largest_move_of_a_host_atom_Å": 0.38, "the_cell's_moment_μB": 3, "moment_on_the_guest_μB": 0.31, "highest_filled_orbital": {"eV": 0.33, "percent_on_the_guest": 14}, "lowest_empty_orbital": {"eV": 0.97, "percent_on_the_guest": 17}}, "+1": {"is_settled": false, "nearest_atoms_Å": {"Si": [2.17, 2.24, 2.24, 2.25]}, "guest_off_its_site_Å": 0.06, "largest_move_of_a_host_atom_Å": 0.34, "the_cell's_moment_μB": 2, "moment_on_the_guest_μB": 0.21, "highest_filled_orbital": {"eV": 0.65, "percent_on_the_guest": 18}, "lowest_empty_orbital": {"eV": 1.25, "percent_on_the_guest": 18}}, "-1": {"is_settled": false, "nearest_atoms_Å": {"Si": [2.16, 2.16, 2.16, 2.18]}, "guest_off_its_site_Å": 0.01, "largest_move_of_a_host_atom_Å": 0.28, "the_cell's_moment_μB": 0, "highest_filled_orbital": {"eV": 1.25, "percent_on_the_guest": 18}, "lowest_empty_orbital": {"eV": 3.01, "percent_on_the_guest": 2}}}}, "HSE06": {"moments_and_shares": "Hirshfeld's and Voronoi's, in our DFT code", "nearest_atoms_of_the_replaced_atom_Å": {"Si": [1.88, 1.88, 1.88, 1.89]}, "by_charge": {"+5": {"is_settled": false, "nearest_atoms_Å": {"C": [1.97, 1.97, 1.97], "Si": [2.38, 2.38, 2.39]}, "guest_off_its_site_Å": 1.61, "largest_move_of_a_host_atom_Å": 0.4, "the_cell's_moment_μB": 0, "highest_filled_orbital": {"eV": -0.41, "percent_on_the_guest": 0}, "lowest_empty_orbital": {"eV": 1.84, "percent_on_the_guest": 12}}, "+4": {"is_settled": false, "nearest_atoms_Å": {"C": [2.0, 2.0, 2.01], "Si": [2.29, 2.33, 2.35]}, "guest_off_its_site_Å": 1.55, "largest_move_of_a_host_atom_Å": 0.35, "the_cell's_moment_μB": 1, "moment_on_the_guest_μB": 0.14, "highest_filled_orbital": {"eV": 0.85, "percent_on_the_guest": 13}, "lowest_empty_orbital": {"eV": 1.95, "percent_on_the_guest": 12}}, "+3": {"is_settled": false, "nearest_atoms_Å": {"C": [2.06, 2.06, 2.06], "Si": [2.27, 2.27, 2.27, 2.57, 2.57, 2.57]}, "guest_off_its_site_Å": 1.44, "largest_move_of_a_host_atom_Å": 0.32, "the_cell's_moment_μB": 2, "moment_on_the_guest_μB": 0.29, "highest_filled_orbital": {"eV": 0.95, "percent_on_the_guest": 13}, "lowest_empty_orbital": {"eV": 2.27, "percent_on_the_guest": 12}}, "+2": {"is_settled": false, "nearest_atoms_Å": {"Si": [2.28, 2.28, 2.28, 2.3]}, "guest_off_its_site_Å": 0.01, "largest_move_of_a_host_atom_Å": 0.41, "the_cell's_moment_μB": 3, "moment_on_the_guest_μB": 0.63, "highest_filled_orbital": {"eV": 0.42, "percent_on_the_guest": 18}, "lowest_empty_orbital": {"eV": 1.6, "percent_on_the_guest": 20}}, "+1": {"is_settled": false, "nearest_atoms_Å": {"Si": [2.2, 2.26, 2.26, 2.27]}, "guest_off_its_site_Å": 0.06, "largest_move_of_a_host_atom_Å": 0.37, "the_cell's_moment_μB": 2, "moment_on_the_guest_μB": 0.42, "highest_filled_orbital": {"eV": 0.81, "percent_on_the_guest": 21}, "lowest_empty_orbital": {"eV": 1.88, "percent_on_the_guest": 22}}, "-1": {"is_settled": false, "nearest_atoms_Å": {"Si": [2.18, 2.18, 2.18, 2.2]}, "guest_off_its_site_Å": 0.01, "largest_move_of_a_host_atom_Å": 0.3, "the_cell's_moment_μB": 0, "highest_filled_orbital": {"eV": 1.32, "percent_on_the_guest": 21}, "lowest_empty_orbital": {"eV": 3.54, "percent_on_the_guest": 2}}}}, "DD-RSH-CAM": {"moments_and_shares": "Hirshfeld's and Voronoi's, in our DFT code", "nearest_atoms_of_the_replaced_atom_Å": {"Si": [1.88, 1.88, 1.88, 1.89]}, "by_charge": {"+5": {"is_settled": false, "nearest_atoms_Å": {"C": [1.97, 1.97, 1.97], "Si": [2.38, 2.38, 2.39]}, "guest_off_its_site_Å": 1.61, "largest_move_of_a_host_atom_Å": 0.4, "the_cell's_moment_μB": 0, "highest_filled_orbital": {"eV": -0.42, "percent_on_the_guest": 0}, "lowest_empty_orbital": {"eV": 2.11, "percent_on_the_guest": 12}}, "+4": {"is_settled": false, "nearest_atoms_Å": {"C": [2.0, 2.0, 2.01], "Si": [2.29, 2.33, 2.35]}, "guest_off_its_site_Å": 1.55, "largest_move_of_a_host_atom_Å": 0.35, "the_cell's_moment_μB": 1, "moment_on_the_guest_μB": 0.14, "highest_filled_orbital": {"eV": 0.87, "percent_on_the_guest": 13}, "lowest_empty_orbital": {"eV": 2.22, "percent_on_the_guest": 12}}, "+3": {"is_settled": false, "nearest_atoms_Å": {"C": [2.06, 2.06, 2.06], "Si": [2.27, 2.27, 2.27, 2.57, 2.57, 2.57]}, "guest_off_its_site_Å": 1.45, "largest_move_of_a_host_atom_Å": 0.32, "the_cell's_moment_μB": 2, "moment_on_the_guest_μB": 0.29, "highest_filled_orbital": {"eV": 0.97, "percent_on_the_guest": 13}, "lowest_empty_orbital": {"eV": 2.52, "percent_on_the_guest": 12}}, "+2": {"is_settled": false, "nearest_atoms_Å": {"Si": [2.28, 2.28, 2.28, 2.3]}, "guest_off_its_site_Å": 0.01, "largest_move_of_a_host_atom_Å": 0.41, "the_cell's_moment_μB": 3, "moment_on_the_guest_μB": 0.63, "highest_filled_orbital": {"eV": 0.43, "percent_on_the_guest": 18}, "lowest_empty_orbital": {"eV": 1.87, "percent_on_the_guest": 20}}, "+1": {"is_settled": false, "nearest_atoms_Å": {"Si": [2.2, 2.26, 2.26, 2.28]}, "guest_off_its_site_Å": 0.06, "largest_move_of_a_host_atom_Å": 0.37, "the_cell's_moment_μB": 2, "moment_on_the_guest_μB": 0.42, "highest_filled_orbital": {"eV": 0.83, "percent_on_the_guest": 21}, "lowest_empty_orbital": {"eV": 2.14, "percent_on_the_guest": 22}}, "-1": {"is_settled": false, "nearest_atoms_Å": {"Si": [2.18, 2.18, 2.18, 2.21]}, "guest_off_its_site_Å": 0.01, "largest_move_of_a_host_atom_Å": 0.31, "the_cell's_moment_μB": 0, "highest_filled_orbital": {"eV": 1.34, "percent_on_the_guest": 21}, "lowest_empty_orbital": {"eV": 3.74, "percent_on_the_guest": 2}}}}}, "structure": {"host": {"relaxed_in": "r²SCAN", "relaxed_by": "our DFT code", "cell": {"a": 3.078, "c": 10.077}, "sites": [["Si", "2a", 0, 0, 0], ["Si", "2b", "1/3", "2/3", 0.2501], ["C", "2a", 0, 0, 0.1874], ["C", "2b", "1/3", "2/3", 0.4381]], "starting_structure": "a calculated one from the Alexandria database"}, "defect_in_r²SCAN": {"supercell_vectors_Å": [[0.0, 0.0, 10.077], [9.233, 5.331, 0.0], [0.0, 10.662, 0.0]], "the_16_nearest_atoms_from_the_guest_by_charge_Å": {"+5, not settled": [["C", 0.0, -1.76, 0.91], ["C", -1.52, 0.88, 0.91], ["C", 1.53, 0.88, 0.91], ["Si", -1.87, 1.08, -0.98], ["Si", 0.0, -2.16, -0.97], ["Si", 1.88, 1.08, -0.97], ["Si", -1.64, -0.95, 1.64], ["Si", 1.65, -0.95, 1.63], ["Si", 0.0, 1.9, 1.63], ["C", -3.12, -0.02, -1.62], ["C", -1.58, -2.7, -1.62], ["C", -1.54, 2.72, -1.62], ["C", 1.58, -2.69, -1.62], ["C", 3.12, -0.02, -1.62], ["C", 1.55, 2.72, -1.62], ["C", -3.1, -1.79, 0.92]], "+4, not settled": [["C", -0.03, -1.76, 0.97], ["C", -1.54, 0.86, 0.97], ["C", 1.51, 0.88, 1.01], ["Si", 1.79, 1.05, -0.94], ["Si", -0.09, -2.12, -0.94], ["Si", -1.89, 1.01, -0.93], ["Si", 1.61, -0.95, 1.7], ["Si", -0.02, 1.87, 1.7], ["Si", -1.66, -0.95, 1.69], ["C", 1.52, -2.69, -1.55], ["C", -1.58, 2.68, -1.55], ["C", 3.11, -0.03, -1.55], ["C", 1.53, 2.73, -1.55], ["C", -3.19, -0.04, -1.56], ["C", -1.64, -2.74, -1.56], ["Si", -0.04, -0.01, -3.65]], "+3, not settled": [["C", 1.52, 0.88, 1.07], ["C", 0.0, -1.76, 1.08], ["C", -1.52, 0.88, 1.08], ["Si", 0.0, -2.08, -0.88], ["Si", -1.8, 1.04, -0.88], ["Si", 1.8, 1.04, -0.88], ["Si", -1.61, -0.93, 1.77], ["Si", 1.62, -0.93, 1.77], ["Si", 0.0, 1.87, 1.77], ["C", 1.59, -2.73, -1.46], ["C", -3.16, -0.01, -1.46], ["C", -1.57, 2.74, -1.46], ["C", -1.59, -2.73, -1.46], ["Si", 0.0, 0.0, -3.48], ["C", 1.57, 2.74, -1.46], ["C", 3.16, -0.01, -1.46]], "+2, not settled": [["Si", -1.83, 1.06, 0.76], ["Si", 0.0, -2.12, 0.77], ["Si", 1.84, 1.06, 0.77], ["Si", 0.0, 0.0, -2.26], ["C", 1.57, 2.72, 0.0], ["C", -3.14, 0.0, 0.01], ["C", 3.14, 0.0, 0.0], ["C", -1.57, 2.72, 0.0], ["C", -1.57, -2.72, 0.01], ["C", 1.57, -2.72, 0.0], ["C", 1.58, 0.91, -2.57], ["C", -1.58, 0.91, -2.57], ["C", 0.0, -1.82, -2.57], ["C", 1.57, 0.9, 2.59], ["C", -1.57, 0.9, 2.59], ["C", 0.0, -1.81, 2.59]], "+1, not settled": [["Si", 0.01, 0.01, -2.17], ["Si", 0.0, -2.08, 0.83], ["Si", -1.8, 1.04, 0.83], ["Si", 1.82, 1.05, 0.82], ["C", -3.13, 0.0, 0.05], ["C", -1.56, -2.71, 0.05], ["C", -1.56, 2.71, 0.05], ["C", 1.57, -2.71, 0.05], ["C", 1.57, 2.71, 0.04], ["C", 3.13, 0.0, 0.04], ["C", 0.01, -1.83, -2.56], ["C", -1.58, 0.92, -2.56], ["C", 1.6, 0.92, -2.57], ["C", 1.58, 0.91, 2.64], ["C", -1.58, 0.91, 2.65], ["C", 0.0, -1.82, 2.65]], "-1, not settled": [["Si", 0.0, -2.03, 0.72], ["Si", -1.76, 1.02, 0.72], ["Si", 1.76, 1.02, 0.72], ["Si", 0.0, 0.0, -2.18], ["C", 1.59, 2.74, -0.01], ["C", -1.58, -2.75, -0.01], ["C", -3.17, 0.01, -0.01], ["C", 3.17, 0.0, -0.01], ["C", -1.6, 2.75, -0.01], ["C", 1.58, -2.76, -0.01], ["C", 0.0, -1.84, 2.59], ["C", 1.59, 0.92, 2.59], ["C", -1.59, 0.92, 2.59], ["C", 1.59, 0.92, -2.62], ["C", 0.0, -1.84, -2.62], ["C", -1.59, 0.92, -2.62]]}}}, "notes": {"on all the methods": ["Charges from +5 to −1 were calculated, in a supercell of 96 atoms whose images lie 10.1 Å apart. There, at one mean-value k-point, away from Γ, VASP relaxed 128 defect structures with PBEsol, and then, with r²SCAN, the best at each charge that the defect held. A relaxation stops, often at its first step in the second functional, once it is predicted to gain under 4 meV more in the first or 8 meV in the second (16 after its first step), and that gain is counted. One that runs out of steps may have up to 50 meV left. The size correction (after Kumagai and Oba) uses a static permittivity of 9.8 to 10.4 by axis. Of the structures in PBEsol, 52 began from random distortions on the reported site, at charges of +5, +4, +3, +2, +1, 0 and −1. Where PBEsol left other forms near the best there, the lowest few were relaxed in r²SCAN too. Last, six in PBEsol began from the best structure of a nearby charge. That stage found no clearly lower state that is counted. Each of two sites of C had its own search through the charges. The numbers here are for the site C2, on which the defect costs least in PBEsol at a charge of −1.", "The levels on the other site are only for information, and are from r²SCAN's energies in the first supercell, counted from HSE06's valence-band top. On C1 it costs 0.04 eV less in mid-gap, and has (+5/+3) at 0.17 eV; (+3/+2) at 0.68 eV; (+2/+1) at 1.12 eV; (+1/−1) unsettled at 1.75 eV. So a lower state on another site may have been missed.", "No charge more positive than +5 was calculated, though it may reach one, so a level may be missing, and the formation energy too high.", "Only the nearest neighbours are listed, so longer bonds may be left out.", "An element's sites are numbered in the order in which the structure lists them.", "Every value leaves out spin–orbit coupling, which in r²SCAN hardly changes the host's gap.", "The host was relaxed with its symmetry kept. On a coarser k-mesh that both codes took, VASP's gap with the supercell's PAW files differs from our DFT code's in HSE06 by +0.004 eV (+0.1%), and in DD-RSH-CAM by +0.027 eV (+0.8%).", "DD-RSH-CAM's share of exact exchange comes from the electronic permittivity in r²SCAN, and wasn't made self-consistent. Fitted to the screening in the random-phase approximation on r²SCAN's bands, its inverse range is 1.45 Å⁻¹.", "The search can still miss a lower structure. In 91 settled defects of a random sample, twelve further random starting structures at each charge that they held lowered the least energy at some Fermi level by over 0.1 eV in 11, in r²SCAN's first supercell. The median of those falls was 0.4 eV (17% of the gap), and the largest 1.9 eV. Counting unstable charges too, 27 of 424 states fell by over 0.1 eV. This record's values include no such further random structures.", "To scale any error here, 0.1 eV is 3.2% of this crystal's gap in HSE06. The tests and other runs of ours that the methods' notes cite mostly used earlier builds of the programs."], "on r²SCAN": ["Aligned by the mean electrostatic potential, HSE06's valence-band top lies 0.48 eV below r²SCAN's, and its conduction-band bottom 0.05 eV above r²SCAN's, whose gap is 2.61 eV with the supercell's settings. Unless it is said below, a deep level stays put while those edges move, so its depth changes by that edge's shift.", "With r²SCAN, VASP also relaxed the states that are stable or nearly so in a larger supercell, of 184 atoms whose images lie 13.0 Å apart, and corrected them likewise. That changed their energies by −0.27 eV at +5, −0.12 eV at +4, −0.12 eV at +3, −0.11 eV at +2, −0.07 eV at +1 and −0.05 eV at −1. The results include those changes, while the structures are the first cell's. Any other charge takes the change of the nearest one that was repeated. Counting from the valence-band top, the first cell alone gave (+4/+3) at 0.43 eV; (+3/+2) at 0.66 eV; (+2/+1) at 0.84 eV; (+1/−1) unsettled at 1.74 eV. A still larger cell might move (+5/+4) by up to as much again, either way.", "The level (0/−1) isn't given: a further electron may well be held like the one before it, but this method can't show how deeply. Whatever that state's energy, the charges +1 and −1 cross 1.75 eV above the valence-band top and 1.39 eV below the conduction-band bottom, so the donor level is at least that deep. The charge of −1 may not be stable at all, since the state at a charge of 0 may lie lower.", "At a charge of −1, it has 4 Si at 2.16 to 2.18 Å, where C had 4 Si at 1.89 Å. At a charge of +1, with two unpaired electrons and 51% of the atoms' spin on one Al and three Si, it has 4 Si at 2.17 to 2.25 Å, where C had 4 Si at 1.89 Å. At a charge of +2, with three unpaired electrons, it has 4 Si at 2.26 Å, where C had 4 Si at 1.89 Å. At a charge of +3, with two unpaired electrons and 52% of the atoms' spin on three Si and one Al, it has 3 C at 2.06 Å and 3 Si at 2.26 Å, where C had 4 Si at 1.89 Å (of which 1 Si is now 3.48 Å away), and lies 1.4 Å off the site. At a charge of +4, with one unpaired electron and 32% of the atoms' spin on one Si, it has 3 C at 2.01 Å and 3 Si at 2.28 to 2.33 Å, where C had 4 Si at 1.89 Å (of which 1 Si is now 3.65 Å away), and lies 1.5 Å off the site.", "The spin isn't settled, since in the first supercell, with one unpaired electron the charge of +2 lies only about 0.11 eV higher than with three. That near the valence-band top, and at so high a charge, (+5/+4) may not lie in the gap at all, given the error of the correction for the cell's size. At a charge of +5 the correction for the cell's size is 4.9 eV. It takes the charge as a point, and hasn't been tested here at so high a charge, so what rests on that state is less sure than usual.", "These further numbers aren't settled. A state at a charge of 0 isn't counted, since a carrier might trap itself more deeply. If it is counted, then by r²SCAN's own states, at +5, +4, +3, +2, +1, 0 and −1, (+1/0) lies 1.43 eV above the valence-band top, and (0/−1) lies 1.07 eV below the conduction-band bottom. The formation energy in mid-gap is then 7.26 eV, under the conditions of growth that favour the defect most. At a charge of 0 the search for a trapped hole found one that is bound by 1.93 eV, but only 18% of it lies on its leading atom. The distortion that traps the hole costs 0.33 eV, so that its light would peak at 0.88 eV.", "There is only a bound on the energy at a charge of 0, so the levels on either side aren't settled, and nor is the energy in mid-gap.", "These numbers aren't settled, and are only for information. The charges that came out stable are +5, +4, +3, +2, +1 and −1. With the Fermi level at the valence-band top, the formation energy came out at 8.92 eV or less at a charge of 0. A bound isn't a run's energy, but that of the next charge with a weakly bound carrier added. Counted from the valence-band top, the runs put the level (+1/−1) at 1.75 eV. In mid-gap the formation energy came out at 7.40 eV.", "The size correction reaches 4.9 eV in the first supercell, so the energy at a charge of +5, +4 and +3 is less sure. The level (+5/+4) lies inside r²SCAN's own valence band, and would leave the gap if it moved with that edge to HSE06's. The level (+4/+3) lies inside r²SCAN's own valence band, and would leave the gap if it moved with that edge to HSE06's. The charge +2 is stable by only 0.10 eV, which is within this method's error, so it may not be stable at all. Its structure at a charge of +5 isn't described here, and may differ by bonds that are broken or made. HSE06 often makes so wide a gap too narrow, by a few tenths of an eV or, in the widest, by over 2 eV, so levels may lie further from one edge or both than is given, and one just inside the true gap may be missed. The edges' error also passes into the formation energies of charged states, and of those with a shallow or localised carrier.", "The chemical potentials rest on energies at 0 K in r²SCAN, by our DFT code, of the elements, the host and any competing phases, each relaxed within its symmetry and searched for lower magnetic states in small cells. Those phases were picked from lists of known and predicted crystals by earlier calculations and learned potentials' estimates, so one may have been missed. Unmeasured cells that seem to be only the host with a little of the guest weren't counted."], "on HSE06": ["Our DFT code then relaxed the perfect cell and nine of the defect's structures in HSE06, on the same lattice. The perfect cell's atoms hardly moved. The valence-band top and the gap of 3.14 eV are HSE06's by our DFT code for the crystal's own cell, whose atoms were relaxed likewise, but on a k-mesh and with its symmetry kept. That hardly changed the gap.", "At each structure's end our DFT code searched for a lower electronic state, with the net spin free. The atoms were held in that search, so it can miss a state that is lower only once they have moved. For the states that count it found none more than 0.03 eV lower.", "With r²SCAN, VASP also relaxed the states that are stable or nearly so in a larger supercell, of 184 atoms whose images lie 13.0 Å apart, and corrected them likewise. That changed their energies by −0.27 eV at +5, −0.12 eV at +4, −0.12 eV at +3, −0.11 eV at +2, −0.07 eV at +1 and −0.05 eV at −1. HSE06 wasn't run in that cell, and its energies at those charges are given the same changes. A still larger cell might move a level by up to as much again, either way. Any other charge takes the change of the nearest one that was repeated.", "As the Fermi level rises through the gap, the defect's charge seems to go from +5 to +4, then +3, then +2, then +1, then −1. (+5/+4) isn't settled, and came out 0.08 eV above the valence-band top and 3.06 eV below the conduction-band bottom. (+4/+3) isn't settled, and came out 0.35 eV above the valence-band top and 2.79 eV below the conduction-band bottom. (+3/+2) isn't settled, and came out 0.60 eV above the valence-band top and 2.54 eV below the conduction-band bottom. (+2/+1) isn't settled, and came out 0.74 eV above the valence-band top and 2.40 eV below the conduction-band bottom. (+1/−1) isn't settled: at a charge of 0, the search for a trapped hole found, as its lowest, one that has at most a quarter of its orbital on any one atom, and whose depth this method can't give. Such a carrier can still be a small polaron that one atom shares with its neighbours. By r²SCAN or r²SCAN+rVV10, with the self-interaction taken out, most that we examined had over two thirds of their orbital on seven atoms. Whatever that state's energy, the charges +1 and −1 cross 1.58 eV above the valence-band top and 1.55 eV below the conduction-band bottom, so the acceptor level is at least that deep. The charge of +1 may not be stable at all, since the state at a charge of 0 may lie lower.", "Counting from the valence-band top, the study from r²SCAN's energies, in the same gap, has (+5/+4) at 0.11 eV; (+4/+3) at 0.43 eV; (+3/+2) at 0.68 eV; (+2/+1) at 0.88 eV; (+1/−1) unsettled at 1.75 eV.", "At a charge of −1, it has 4 Si at 2.18 to 2.20 Å, where C had 4 Si at 1.89 Å. At a charge of +1, with two unpaired electrons and 54% of the atoms' spin on one Al and three Si, it has 4 Si at 2.20 to 2.27 Å, where C had 4 Si at 1.89 Å. At a charge of +2, with three unpaired electrons, it has 4 Si at 2.28 Å, where C had 4 Si at 1.89 Å. At a charge of +3, with two unpaired electrons and 55% of the atoms' spin on one Al and three Si, it has 3 C at 2.06 Å and 3 Si at 2.27 Å, where C had 4 Si at 1.89 Å (of which 1 Si is now 3.51 Å away), and lies 1.4 Å off the site. At a charge of +4, with one unpaired electron and 50% of the atoms' spin on two Si and one Al, it has 3 C at 2.01 Å and 3 Si at 2.29 to 2.35 Å, where C had 4 Si at 1.89 Å (of which 1 Si is now 3.68 Å away), and lies 1.5 Å off the site.", "The defect's own relaxation in HSE06 gained 0.01 eV at +5, 0.01 eV at +4, 0.01 eV at +3, 0.03 eV at +2, 0.03 eV at +1 and 0.02 eV at −1.", "That near the valence-band top, and at so high a charge, (+5/+4) may not lie in the gap at all, given the error of the correction for the cell's size. At a charge of +5 the correction for the cell's size is 4.4 eV. It takes the charge as a point, and hasn't been tested here at so high a charge, so what rests on that state is less sure than usual.", "These further numbers aren't settled. A state at a charge of 0 isn't counted, since a carrier is held only weakly or loosely, and a distortion that wasn't calculated might trap it. If it is counted, then by HSE06's own states, at +5, +4, +3, +2, +1, 0 and −1, (+1/0) lies 1.28 eV above the valence-band top, and (0/−1) lies 1.25 eV below the conduction-band bottom.", "HSE06 often makes so wide a gap too narrow, by a few tenths of an eV or, in the widest, by over 2 eV, so levels may lie further from one edge or both than is given, and one just inside the true gap may be missed."], "on DD-RSH-CAM": ["Our DFT code then relaxed the perfect cell and nine of the defect's structures in DD-RSH-CAM, on the same lattice. The perfect cell's atoms hardly moved. The valence-band top and the gap of 3.34 eV are DD-RSH-CAM's by our DFT code for the crystal's own cell, whose atoms were relaxed likewise, but on a k-mesh and with its symmetry kept. That hardly changed the gap. DD-RSH-CAM's share of exact exchange falls from 100% at short range to 15% at long range, which is the inverse of the crystal's electronic permittivity, and is half way between at 0.3 Å.", "At each structure's end our DFT code searched for a lower electronic state, with the net spin free. The atoms were held in that search, so it can miss a state that is lower only once they have moved. For the states that count it found none more than 0.03 eV lower.", "With r²SCAN, VASP also relaxed the states that are stable or nearly so in a larger supercell, of 184 atoms whose images lie 13.0 Å apart, and corrected them likewise. That changed their energies by −0.27 eV at +5, −0.12 eV at +4, −0.12 eV at +3, −0.11 eV at +2, −0.07 eV at +1 and −0.05 eV at −1. DD-RSH-CAM wasn't run in that cell, and its energies at those charges are given the same changes. A still larger cell might move a level by up to as much again, either way. Any other charge takes the change of the nearest one that was repeated.", "As the Fermi level rises through the gap, the defect's charge seems to go from +5 to +4, then +3, then +2, then +1, then −1. (+5/+4) lies 0.23 eV above the valence-band top and 3.11 eV below the conduction-band bottom. (+4/+3) lies 0.50 eV above the valence-band top and 2.84 eV below the conduction-band bottom. (+3/+2) lies 0.74 eV above the valence-band top and 2.59 eV below the conduction-band bottom. (+2/+1) lies 0.89 eV above the valence-band top and 2.44 eV below the conduction-band bottom. (+1/−1) isn't settled: at a charge of 0, a further electron may well be held like the one before it, but this method can't show by how much. Whatever that state's energy, the charges +1 and −1 cross 1.73 eV above the valence-band top and 1.61 eV below the conduction-band bottom, so the donor level is at least that deep. The charge of −1 may not be stable at all, since the state at a charge of 0 may lie lower.", "Counting from the valence-band top, the study from r²SCAN's energies, in HSE06's gap of 3.1 eV, has (+5/+4) at 0.11 eV; (+4/+3) at 0.43 eV; (+3/+2) at 0.68 eV; (+2/+1) at 0.88 eV; (+1/−1) unsettled at 1.75 eV. That puts (+5/+4) 3.03 eV, (+4/+3) 2.71 eV, (+3/+2) 2.46 eV and (+2/+1) 2.26 eV below HSE06's conduction-band bottom.", "At a charge of −1, it has 4 Si at 2.18 to 2.21 Å, where C had 4 Si at 1.89 Å. At a charge of +1, with two unpaired electrons and 54% of the atoms' spin on one Al and three Si, it has 4 Si at 2.20 to 2.28 Å, where C had 4 Si at 1.89 Å. At a charge of +2, with three unpaired electrons, it has 4 Si at 2.28 Å, where C had 4 Si at 1.89 Å. At a charge of +3, with two unpaired electrons and 55% of the atoms' spin on one Al and three Si, it has 3 C at 2.06 Å and 3 Si at 2.27 Å, where C had 4 Si at 1.89 Å (of which 1 Si is now 3.51 Å away), and lies 1.4 Å off the site. At a charge of +4, with one unpaired electron and 49% of the atoms' spin on two Si and one Al, it has 3 C at 2.00 Å and 3 Si at 2.29 to 2.35 Å, where C had 4 Si at 1.89 Å (of which 1 Si is now 3.68 Å away), and lies 1.5 Å off the site.", "The defect's own relaxation in DD-RSH-CAM gained 0.01 eV at +5, 0.01 eV at +4, 0.01 eV at +3, 0.03 eV at +2, 0.03 eV at +1 and 0.02 eV at −1.", "That near the valence-band top, and at so high a charge, (+5/+4) may not lie in the gap at all, given the error of the correction for the cell's size. At a charge of +5 the correction for the cell's size is 4.4 eV. It takes the charge as a point, and hasn't been tested here at so high a charge, so what rests on that state is less sure than usual.", "These further numbers aren't settled. A state at a charge of 0 isn't counted, since a carrier is held only weakly or loosely, and a distortion that wasn't calculated might trap it. If it is counted, then by DD-RSH-CAM's own states, at +5, +4, +3, +2, +1, 0 and −1, (+1/0) lies 1.43 eV above the valence-band top, and (0/−1) lies 1.31 eV below the conduction-band bottom.", "The charge +2 is stable by only 0.08 eV, which is within this method's error, so it may not be stable at all."]}, "run_times": ["HSE06 single point, with a search for lower states, in our DFT code (96 atoms): 147 s on 8 vCPUs (AMD EPYC).", "HSE06 relaxation, with a search for lower states, in our DFT code (96 atoms): 65 s on 8 vCPUs (AMD EPYC).", "HSE06 band edges of the host in our DFT code, 2 runs (8 atoms): 6 to 9 s each on 16 vCPUs (AMD EPYC).", "HSE06 relaxation of the host's own cell in our DFT code (8 atoms): 11 s on 8 vCPUs (AMD EPYC).", "HSE06 relaxation, with a search for lower states, in our DFT code, 9 runs (96 atoms): 12 to 38 s each on one H200.", "DD-RSH-CAM single point, with a search for lower states, in our DFT code (96 atoms): 237 s on 8 vCPUs (AMD EPYC).", "DD-RSH-CAM relaxation, with a search for lower states, in our DFT code (96 atoms): 75 s on 8 vCPUs (AMD EPYC).", "DD-RSH-CAM band edges of the host in our DFT code, 2 runs (8 atoms): 7 to 9 s each on 16 vCPUs (AMD EPYC).", "DD-RSH-CAM relaxation of the host's own cell in our DFT code (8 atoms): 19 s on 8 vCPUs (AMD EPYC).", "DD-RSH-CAM relaxation, with a search for lower states, in our DFT code, 9 runs (96 atoms): 19 to 44 s each on one H200.", "HSE06 single point of a reference in our DFT code, 2 runs (1 to 4 atoms): 7 to 16 s each on 8 vCPUs (AMD EPYC).", "r²SCAN single point, with a search for lower states, in our DFT code, 7 runs (96 atoms): 39 to 327 s each on 8 vCPUs (AMD EPYC, Intel Xeon).", "r²SCAN single point of a reference in our DFT code, 2 runs (1 to 4 atoms): 2 to 4 s each on 8 vCPUs (AMD EPYC).", "G₀W₀ of the host in our DFT code (8 atoms): 7 s on 16 vCPUs (AMD EPYC).", "G₀W₀ of a doped supercell in our DFT code (96 atoms): 48 s on 16 vCPUs (AMD EPYC)."]}